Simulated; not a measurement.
{"formula": "Rh2AgB", "space_group": "R3m", "property": "orbital make-up of the electronic states", "method": {"name": "r²SCAN, with Löwdin's projections of the states", "program": "our DFT code", "known_error": "In our tests on 61 crystals, our DFT code and VASP agreed within 0.05 eV on a centre and 1 point on a share nine times in ten, but another choice of orbitals often changes a share by 10 to 60% of itself, and typically moves a centre by 0.1 eV, or by 0.3 for an early metal's d and 0.7 for a metal's p."}, "notes": ["Our DFT code projects the states on free atoms' orbitals, made orthogonal by Löwdin's method, and our own script averages over energy, so counts and shares are approximate.", "A shell's centre is the mean energy of the middle 80% of its filled states, over all its element's atoms, and its marks are the means around their 10% and 90% points. Its count includes its share of the bonds, so a formally empty shell has one too.", "Energies are from the Fermi level, and states are counted down to −12 eV, or −17 for B 2p. A shell may have gaps between its marks, so its centre is a mean and needn't be a level. Weight in a distant band can pull a mark far out, and the centre too.", "Densities of states are of both spins, and are converged to about 5%, except beside narrow peaks and in dips. Those at the Fermi level are averaged over about 0.1 eV, so beside a steep edge they take in its tail.", "The rest of the states lies in shells that aren't named, such as most elements' outer s, or in no orbital, as between the atoms. Most metals' empty p shells aren't projected on, so their neighbours' counts and shares take in part of that weight."], "structure": {"cell": {"a": 2.877, "c": 21.877}, "sites": [["Rh", "3a", 0, 0, 0], ["Rh", "3a", 0, 0, 0.2156], ["Ag", "3a", 0, 0, 0.4416], ["B", "3a", 0, 0, 0.6075]], "relaxed_in": "r²SCAN", "starting_structure": "a calculated one from the Alexandria database"}, "values": {"filled_shells": {"Rh 4d": {"electrons_per_atom": 8.3, "centre_eV": -2.67, "lower_mark_eV": -5.7, "upper_mark_eV": -0.6}, "Ag 4d": {"electrons_per_atom": 9.8, "centre_eV": -4.32, "lower_mark_eV": -5.5, "upper_mark_eV": -2.5}, "B 2p": {"electrons_per_atom": 2.2, "centre_eV": -4.9, "lower_mark_eV": -6.9, "upper_mark_eV": -2.3}}, "states_at_the_fermi_level_per_eV_per_atom": 0.49, "mean_states_per_eV_per_atom_in_ranges_from_the_fermi_level": {"−1.5 to 0 eV": 1.02, "−0.3 to 0 eV": 0.73, "0 to 0.3 eV": 0.42, "0 to 1.5 eV": 0.34}, "shares_at_the_fermi_level_percent": {"Rh 4d": 80, "B 2p": 5, "Ag 4d": 3, "the rest": 12}, "states_at_the_fermi_level_per_eV_per_atom_of_its_element": {"Rh 4d": 0.79, "Ag 4d": 0.059, "B 2p": 0.089}}, "ground_state": {"method": "r²SCAN", "program": "our DFT code", "energy_above_hull_meV_per_atom": 82, "magnetic_order": "none"}, "notes_on_the_results": {"notes": ["Within 1.5 eV of the Fermi level the density of states, per eV and atom and averaged over about 0.1 eV, is highest (1.40) at the lower end of that range. Within 1.5 eV of the Fermi level it is lowest (0.29) at the upper end of that range."]}, "run_times": {"this_property": ["Our DFT code, r²SCAN single point with density of states (4 atoms, 14×14×14 k-mesh, 26×26×26 k-mesh for the density of states): 41 s on 16 vCPUs (Intel Xeon)."]}}